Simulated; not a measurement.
{"formula": "Ti2RuPdSb2", "space_group": "I-42d", "property": "orbital make-up of the electronic states", "method": {"name": "r²SCAN, with Löwdin's projections of the states", "program": "our DFT code", "known_error": "In our tests on 61 crystals, our DFT code and VASP agreed within 0.05 eV on a centre and 1 point on a share nine times in ten, but another choice of orbitals often changes a share by 10 to 60% of itself, and typically moves a centre by 0.1 eV, or by 0.3 for an early metal's d and 0.7 for a metal's p."}, "notes": ["Our DFT code projects the states on free atoms' orbitals, made orthogonal by Löwdin's method, and our own script averages over energy, so counts and shares are approximate.", "A shell's centre is the mean energy of the middle 80% of its filled states, over all its element's atoms, and its marks are the means around their 10% and 90% points. Its count includes its share of the bonds, so a formally empty shell has one too.", "Energies are from the valence-band top, and states are counted down to −12 eV, or −17 for Ti 3d, Sb 5s and Sb 5p. A shell may have gaps between its marks, so its centre is a mean and needn't be a level. Weight in a distant band can pull a mark far out, and the centre too.", "The shares of the highest filled and the lowest empty state are means over any states that are degenerate with them. Those within 0.3 eV can differ, since a flatter band nearby can outweigh that state.", "The rest of the states lies in shells that aren't named, such as most elements' outer s, or in no orbital, as between the atoms. Most metals' empty p shells aren't projected on, so their neighbours' counts and shares take in part of that weight.", "These states are calculated without spin–orbit coupling, which would split Sb 5p."], "caution": "The crystal's structure or ground state is in some doubt; see the notes after the results.", "values": {"filled_shells": {"Ti 3d": {"electrons_per_atom": 2.8, "centre_eV": -1.6, "lower_mark_eV": -4.6, "upper_mark_eV": -0.3}, "Ru 4d": {"electrons_per_atom": 7.6, "centre_eV": -2.25, "lower_mark_eV": -4.3, "upper_mark_eV": -0.7}, "Pd 4d": {"electrons_per_atom": 9.2, "centre_eV": -4.13, "lower_mark_eV": -5.2, "upper_mark_eV": -2.6}, "Sb 5s": {"electrons_per_atom": 1.5, "centre_eV": -10.01, "lower_mark_eV": -10.7, "upper_mark_eV": -6.0}, "Sb 5p": {"electrons_per_atom": 3.7, "centre_eV": -3.41, "lower_mark_eV": -5.4, "upper_mark_eV": -0.8}}, "shares_within_0.3_eV_of_the_valence_band_top_percent": {"Ti 3d": 64, "Ru 4d": 15, "Sb 5p": 14, "Pd 4d": 1, "the rest": 6}, "shares_within_0.3_eV_of_the_conduction_band_bottom_percent": {"Ti 3d": 79, "Sb 5p": 7, "Pd 4d": 7, "Ru 4d": 4, "the rest": 3}, "shares_of_the_highest_filled_state_percent": {"Ti 3d": 89, "Sb 5p": 4, "the rest": 7}, "shares_of_the_lowest_empty_state_percent": {"Ti 3d": 71, "Pd 4d": 12, "Sb 5p": 9, "Ru 4d": 6, "the rest": 3}}, "structure": {"cell": {"a": 6.149, "c": 12.252}, "sites": [["Ti", "8d", 0.239, 0.25, 0.125], ["Ru", "4a", 0, 0, 0], ["Pd", "4b", 0, 0, 0.5], ["Sb", "8d", 0.7522, 0.25, 0.125]], "relaxed_in": "r²SCAN", "starting_structure": "a calculated one from the Open Quantum Materials Database"}, "ground_state": {"method": "r²SCAN", "program": "our DFT code", "energy_above_hull_meV_per_atom": 0, "magnetic_order": "none"}, "notes_on_the_results": {"notes": ["The remaining notes are on the crystal's structure and ground state.", "Without spin–orbit coupling, a narrow gap in r²SCAN of a compound of Sb, Te, Hg or Tl can be too wide as well as too narrow."]}, "run_times": {"this_property": ["Our DFT code, r²SCAN single point with density of states (12 atoms, 6×6×6 k-mesh, 10×10×10 k-mesh for the density of states): 36 s on 16 vCPUs (AMD EPYC)."]}}